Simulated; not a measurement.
{"formula": "LaCu3Fe4O12", "space_group": "Im-3", "property": "band gap and magnetic moments under pressure", "method": {"name": "r²SCAN+U (U = 2.5 eV on Fe), from cells of slightly less and more volume with the shape and atoms relaxed, at 0 K", "program": "dft", "known_error": "In our tests of r²SCAN on nine mostly stiff crystals without moments, the gap's dE/d ln V was on average 1.0 eV from the measured one and its dE/dP 7 meV per GPa, though a soft crystal's error per GPa can be many times that, and those tests say nothing of a magnet's slopes."}, "notes": ["The remaining notes are on the crystal's structure and ground state.", "The measured crystal that matches it was made under high pressure, and may be only metastable at normal pressure.", "In our tests on oxides, the gap in r²SCAN with a U missed measured ones by 0.5 eV on average, and was about as often too wide as too narrow.", "r²SCAN+U can choose the wrong magnetic order, or give one to a crystal that really has none."], "caution": "Some of these results are doubtful; see the notes after them.", "values": {"gap_slope_with_pressure_meV_per_GPa": -4.1, "gap_slope_with_log_volume_eV": 0.85, "least_direct_gap_slope_with_log_volume_eV": 1.03, "log_moment_slope_with_log_volume": 0.12, "hydrostatic_bulk_modulus_GPa": 206}, "measured": ["Measured: bulk modulus 133 GPa (volume against hydrostatic pressure)."], "structure": {"cell": {"a": 7.425}, "sites": [["La", "2a", 0, 0, 0], ["Cu", "6b", 0, 0.5, 0.5], ["Fe", "8c", 0.25, 0.25, 0.25], ["O", "24g", 0, 0.1673, 0.313]], "relaxed_in": "r²SCAN+U (U = 2.5 eV on Fe)", "starting_structure": "a measured one from the Crystallography Open Database"}, "ground_state": {"method": "r²SCAN+U", "program": "dft", "energy_above_hull_meV_per_atom": 0, "band_gap_eV": 1.04, "magnetic_order": "antiferromagnetic"}, "notes_on_the_results": {"notes": ["With 2% less and more volume (steps of 0.02 in ln V), and the shape and atoms relaxed, in the same magnetic order, the pressure changes by +4.30 and −3.94 GPa, which is a bulk modulus of 206 GPa.", "The r²SCAN+U gap changes by −21 meV when squeezed and by +13 meV when stretched, so dE/d ln V is 0.85 eV and dE/dP is −4.1 meV per GPa. The two sides differ, so that slope is rough.", "The least direct gap changes by −23 meV when squeezed and by +18 meV when stretched, so its dE/d ln V is 1.03 eV and its dE/dP is −5.0 meV per GPa.", "The integral of the spin density's size, which is 0.88 μB per atom, changes by −0.26% when squeezed and by +0.24% when stretched, so d ln m/d ln V is 0.12.", "A slope of under 1 eV in the volume is within the method's error, so even its sign is unsure."]}, "run_times": {"this_property": ["r²SCAN+U relaxation in a fixed cell, 3 runs (40 atoms, 5×5×5 k-mesh, spin-polarised, 3 steps): 27 to 34 s each on 16 vCPUs (AMD EPYC), summing to 95 s.", "r²SCAN+U single point with band energies, 3 runs (40 atoms, 5×5×5 k-mesh, bands at 21 k-points, spin-polarised): 19 to 36 s each on 16 vCPUs (AMD EPYC), summing to 77 s.", "Together these used 46 vCPU-minutes."]}}